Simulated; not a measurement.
{"formula": "BaZn2F6", "space_group": "P-31m", "property": "lattice thermal conductivity", "of": {"temperature_K": 300}, "method": {"name": "harmonic phonons by finite displacements in r²SCAN", "program": "Our DFT code for the forces and phonopy 4.13 for the interpolation, with our own scripts for the force constants and sums", "known_error": "In our tests of r²SCAN, 11 of 136 crystals with a measured structure had an imaginary mode, and in 7 crystals whose lowest mode was at 20i to 73i cm⁻¹, VASP's lay within 9 cm⁻¹ of it."}, "notes": ["The remaining notes are on the crystal's structure and ground state.", "The gap of a halide in r²SCAN is typically 25 to 35% too narrow, by our tests."], "caution": "Some of these results are doubtful; see the notes after them.", "structure": {"cell": {"a": 5.37, "c": 5.565}, "sites": [["Ba", "1a", 0, 0, 0], ["Zn", "2d", "1/3", "2/3", 0.5], ["F", "6k", 0.3799, 0, 0.2948]], "relaxed_in": "r²SCAN", "starting_structure": "a calculated one from the Alexandria database"}, "values": {"conductivity_W_per_m_K": null}, "ground_state": {"method": "r²SCAN", "program": "our DFT code", "energy_above_hull_meV_per_atom": 24, "magnetic_order": "none"}, "notes_on_the_results": {"notes": ["No conductivity was calculated, since the Boltzmann equation needs every phonon to be real.", "There are imaginary modes at 1 of the 8 wavevectors that were calculated. The lowest calculated mode is 29i cm⁻¹ at L. It has 41% of its kinetic energy on Ba, 41% on F and 18% on Zn, and moves the atoms mostly perpendicular to c. F moves furthest. So the crystal would distort at 0 K, unless zero-point motion prevents it. Heat can make such a structure stable, which harmonic phonons can't show."]}, "run_times": {"this_property": ["Our DFT code, r²SCAN single point, 29 runs: from 9 s (9 atoms, 96 k-points) to 22 s (18 atoms, 48 k-points) on 4 vCPUs (AMD EPYC), summing to 8.4 min.", "Our DFT code, r²SCAN single point, 25 runs: from 10 s (27 atoms, 32 k-points) to 24 s (54 atoms, 16 k-points) on 16 vCPUs (AMD EPYC), summing to 7.3 min.", "Our DFT code, r²SCAN DFPT permittivity and Born charges with their ground state (9 atoms, 81 k-points, further k-points of its own for the field's response): 15 s on 4 vCPUs (AMD EPYC).", "phonopy, phonon spectrum and thermal properties from given force constants (9 atoms): 3 s on 4 vCPUs (AMD EPYC).", "phonopy, phonon density of states from given force constants (9 atoms): 2 s on 4 vCPUs (AMD EPYC).", "Together these used 2.5 vCPU-hours."]}}